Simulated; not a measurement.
{"step": "Si3H8* → SiH3SiH2* + SiH3*", "face": "HfSi(210)", "about": "Part of a network of reactions for the thermal atomic layer deposition of HfSi on itself. The slab was cut from the crystal at rev-vdW-DF2's lattice (a = 6.878, b = 3.778, c = 5.234 Å), and is 6.0 Å thick, with its lowest 42% of atoms held and Si outermost. In rev-vdW-DF2 it had the lowest surface energy of 39 endings of 9 low-index faces that aren't polar, each in its smallest cell, at chemical potentials midway between those of the film's equilibria with its two neighbouring solids. In rev-vdW-DF2's tests of this slab with Cl, CO and an adatom, a finer k-mesh than the energies' moved an energy of adsorption by up to 0.004 eV (0.2%), a wider cell (where the site was the same) by 0.009 eV (0.5%), and more held layers by 0.07 eV (4.1%), where the percentages are of those energies' mean size.", "method": "Plane-wave PAW DFT in our DFT code. rev-vdW-DF2 made the structures and vibrations, from starts that learned potentials proposed, and r²SCAN+rVV10, optB88-vdW and RPBE are single points on those structures. optB88-vdW is close kin to rev-vdW-DF2, so their agreement shows little, and RPBE has no dispersion, so it binds large fragments too weakly. A star marks what is adsorbed. Each fragment is alone in its cell on a clean face, where a film that grows is crowded and rough. Energies are electronic, with no zero-point energy unless they say so. The slab is Hf24Si24, with its lowest 20 atoms held, in a cell of 1.07 nm² by 22.5 Å, with a dipole correction. Its k-mesh is 2×2 shifted for structures and 3×3 for energies, which are extrapolated from a Gaussian smearing of 0.2 eV. Each energy had a search for lower electronic states. rev-vdW-DF2's also tested for a magnet, and the other methods have spin only where it found one. Wavenumbers are with the slab held still, so by the reduced mass the stretch of a bond to one of its atoms is too low, by up to about half where that atom is much the lighter. Reactants and products are each at their lowest found, and apart, from runs that aren't among those timed here. For a metal complex that any cycle doses, a whole silane, H2, O2, O3 and N2O, that is only among the forms in which it lands from the gas. Free molecules and solids were relaxed in rev-vdW-DF2 too, in cells and meshes of their own, and each method has one cutoff for them and the slab. Atoms count as bonded within 1.22 times the sum of their covalent radii plus 0.1 Å, and hollows of different stacking aren't told apart.", "search": "The learned potential PET-MAD began 18 scans and 40 guesses with the bonds half made, and refined the lowest, which it also tried at 24 other places. Another learned potential climbed from 32 copies of the lowest tops. DFT tried 2 of the lowest paths, and a lower one may exist. Moves between sites and conformers are taken to be faster than the step. One calculator jumped between all these structures, which is the likely cause of any warning on its trajectory's energy.", "known_errors": ["Against 15 barriers of small molecules on Ru, Rh, Ir and NiAl, derived from measurements (three are those of functionals that match molecular beams, one of them RPBE), the mean absolute error was 0.41 eV (46% of the mean size) in rev-vdW-DF2, 0.50 (55%) in r²SCAN+rVV10, 0.35 (39%) in optB88-vdW and 0.16 (18%) in RPBE. On average rev-vdW-DF2 put the 7 from the gas 0.56 eV (77%) too low, the 5 splittings on the surface 0.29 eV (31%) too low and the 3 recombinations 0.28 eV (22%) too high. In rev-vdW-DF2, 29 differences between them of over 0.2 eV (0.87 on average) were 58% off, and 86% had the right sign. So rev-vdW-DF2 missed our pass mark (0.2 eV and 25%, with differences under 50% off and 85% right in sign). RPBE met it. Trends between faces are barely tested. No measured case had a halogen, a precursor or a large ligand, or was on Mo or a silicide.", "A random 162 steps were searched again on PET-MAD alone, about three times as hard and from another seed. In rev-vdW-DF2 its top was over 0.1 eV lower (about 14% of a typical barrier) in 24, and that much higher in 11. Only 10 of the lower ones were converged saddles that lead to the products, and those were at most 0.5 eV lower.", "As a test of the program alone, VASP made r²SCAN+rVV10 single points on the same structures for 1099 steps of smaller fragments without spin. Its barriers differed from our DFT code's by a mean 0.004 eV (0.6% of their mean size), and by at most 0.03."], "outcome": "The top is a saddle that was converged on DFT's forces, with a negative curvature along its mode. DFT relaxations from its two sides gave the structures before and after it. Those could stop at 0.05 eV/Å, so either may be a shelf and no true minimum.", "top_above_the_reactants_eV": {"rev-vdW-DF2": 0.08, "r²SCAN+rVV10": 0.07, "optB88-vdW": 0.1, "RPBE": 0.11, "range": "0.04 eV, of values near zero (0.03 eV without RPBE)"}, "top_above_the_free_molecule_eV": {"rev-vdW-DF2": -2.46, "r²SCAN+rVV10": -2.55, "optB88-vdW": -2.15, "RPBE": -0.88, "range": "1.67 eV, 83% of their mean size (0.40 eV without RPBE)", "signs": "agree"}, "rates": {"about": "By transition-state theory, at kT/h over the highest in free energy of the top and the two sides, with no tunnelling, diffusion or count of equivalent paths. Where two fragments meet, a constant is per site, and is to be multiplied by both coverages. The adsorbate's atoms vibrate harmonically on a rigid slab, with imaginary modes and those under 50 cm⁻¹ raised to that, which understates the entropy of what is loosely bound.", "°C": [200, 300, 400], "forward": {"rev-vdW-DF2_zero_point_change_to_the_top_eV": -0.02, "rev-vdW-DF2_prefactor_over_the_top_at_300_°C_per_s": "2.6e+12", "log10_rate_constant_per_s": {"rev-vdW-DF2": [11.8, 11.9, 12.0], "r²SCAN+rVV10": [11.9, 12.0, 12.1], "optB88-vdW": [11.5, 11.7, 11.8], "RPBE": [11.5, 11.7, 11.8], "range": [0.4, 0.3, 0.3], "range_without_RPBE": [0.4, 0.3, 0.3]}}, "backward": {"rev-vdW-DF2_zero_point_change_to_the_top_eV": -0.04, "rev-vdW-DF2_prefactor_over_the_top_at_300_°C_per_s": "6.2e+12", "log10_rate_constant_per_s": {"rev-vdW-DF2": [6.4, 7.6, 8.4], "r²SCAN+rVV10": [5.0, 6.4, 7.3], "optB88-vdW": [6.1, 7.3, 8.1], "RPBE": [5.7, 7.0, 7.9], "range": [1.4, 1.2, 1.1], "range_without_RPBE": [1.4, 1.2, 1.1]}}, "from_the_gas": {"about": "Of an ideal gas that is trapped at every collision, and then either leaves or takes this step, on 15 sites a nm².", "collisions_per_site_and_s_at_10_Pa": [8400.0, 7600.0, 7000.0], "log10_chance_per_collision": {"rev-vdW-DF2": [0.0, 0.0, 0.0], "r²SCAN+rVV10": [0.0, 0.0, 0.0], "optB88-vdW": [0.0, 0.0, 0.0], "RPBE": [0.0, -0.1, -0.5], "range": [0.0, 0.1, 0.5], "range_without_RPBE": [0.0, 0.0, 0.0]}}}, "in_rev-vdW-DF2": {"apart": {"Si3H8*": "Si to 2 Hf and 1 Si (×2); H to 1 Hf (×4); Si to 2 Hf", "SiH3SiH2*": "Si to 2 Hf and 1 Si; H to 1 Hf (×2); Si to 2 Hf", "SiH3*": "Si to 2 Hf and 1 Si; H to 1 Hf (×2)"}, "along_the_path": {"before": {"eV_against_the_top_on_the_structures_mesh": -0.05, "parting_Si5–Si8_Å": 2.44, "bonded": "Si to 2 Hf and 1 Si (×2); H to 1 Hf (×4); Si to 2 Hf"}, "top": {"eV_against_the_top_on_the_structures_mesh": 0.0, "parting_Si5–Si8_Å": 2.88, "bonded": "Si to 2 Hf and 1 Si (×2); H to 1 Hf (×4); Si to 3 Hf and 1 Si"}, "after": {"eV_against_the_top_on_the_structures_mesh": -0.28, "parting_Si5–Si8_Å": 3.9, "bonded": "Si to 2 Hf and 1 Si (×3); H to 1 Hf (×4)"}}, "at_the_top": {"bonds_to_the_slab_Å": {"Si1–Hf(s)": [2.8, 2.85], "Si1–Si(s)": [2.92], "H4–Hf(s)": [2.0], "Si5–Hf(s)": [2.66, 3.0, 3.2], "Si5–Si(s)": [2.74], "H7–Hf(s)": [2.23], "Si8–Hf(s)": [2.57, 2.79], "Si8–Si(s)": [2.62], "H9–Hf(s)": [2.02], "H10–Hf(s)": [1.94]}, "own_bonds_Å": {"Si1–H2": 1.5, "Si1–H3": 1.5, "Si1–H4": 1.63, "Si1–Si5": 2.77, "Si5–H6": 1.51, "Si5–H7": 1.6, "Si5–Si8": 2.88, "Si8–H9": 1.64, "Si8–H10": 1.74, "Si8–H11": 1.49}, "bader_charge_e": -1.48, "bader_charges_e": {"Si1": 1.51, "Si5": 0.8, "Si8": 1.22}, "work_function_eV": {"clean": 4.4, "with_it": 4.63}, "d_band_centre_of_the_bonded_atoms_when_clean_eV": 1.41, "largest_move_of_a_slab_atom_Å": 0.32, "wavenumbers_cm-1": "20i 110 128 168 203 227 245 258 326 413 430 483 491 515 522 556 624 661 676 794 897 1005 1039 1263 1301 1414 1459 1493 1527 2030 2066 2083 2166", "structure_Å": "Si1 0.00 0.00 1.69; H2 0.07 -1.12 2.69; H3 -0.29 1.25 2.47; H4 1.61 0.24 1.60; Si5 -2.64 -0.78 1.40; H6 -2.52 -0.41 2.86; H7 -2.69 -2.37 1.55; Si8 -5.45 -0.14 1.52; H9 -6.35 -1.48 1.23; H10 -4.62 1.38 1.53; H11 -5.78 -0.05 2.97; Hf(s) -1.26 -0.22 -0.81; Hf(s) 2.00 0.02 -0.35; Si(s) 0.43 -2.29 -0.07; Si(s) -3.74 -1.51 -1.01; Hf(s) -4.19 1.11 -0.35; Hf(s) -1.96 -3.42 -0.28; Hf(s) -6.41 -1.38 -0.79; Si(s) -7.11 1.20 -0.01"}}, "run_times": ["a search for a fragment's poses with the learned potential PET-MAD (59 atoms): 627 s on 16 vCPUs (AMD EPYC).", "a search for a step's saddles with the learned potential PET-MAD (59 atoms): 361 s on 16 vCPUs (AMD EPYC).", "rev-vdW-DF2 search for a saddle and its ends in our DFT code, with the learned potential PET-MAD choosing the steps (59 atoms): 548 s on 16 vCPUs (AMD EPYC).", "rev-vdW-DF2 relaxation of a slab in our DFT code (48 atoms): 69 s on 16 vCPUs (Intel Xeon).", "rev-vdW-DF2 single point on a slab in our DFT code, with a search for lower electronic states, 3 runs (48 to 59 atoms): 25 to 288 s each on 16 vCPUs (Intel Xeon).", "r²SCAN+rVV10 single point on a slab in our DFT code, with a search for lower electronic states, 2 runs (48 to 59 atoms): 85 to 90 s each on 16 vCPUs (AMD EPYC).", "optB88-vdW single point on a slab in our DFT code, with a search for lower electronic states, 2 runs (48 to 59 atoms): 36 to 50 s each on 16 vCPUs (AMD EPYC).", "RPBE single point on a slab in our DFT code, with a search for lower electronic states, 2 runs (48 to 59 atoms): 24 to 43 s each on 16 vCPUs (AMD EPYC, Intel Xeon).", "searches for saddles and their ends with a learned potential, and not DFT (59 atoms): 30 s on one shared H100.", "rev-vdW-DF2 force constants of an adsorbate by finite differences in our DFT code, 2 runs (59 atoms): 346 to 493 s each on 16 vCPUs (AMD EPYC, Intel Xeon)."]}